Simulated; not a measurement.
{"series": "Core levels after adsorption of compounds of Ga on bare Ru(0001)", "what_changes": "the ligands", "about": "These values are gathered from the members' own records, and the series may have further members that aren't given here. A pair of members is compared in the methods that have both. The methods disagree on it if two put it in opposite orders, each by more than any stated margin, and it's otherwise too close to tell if one is within that margin. Signs are counted likewise. A percentage is null where the mean size is within the margin. Agreement between methods doesn't show that they're right.", "quantities": [{"quantity": "Ga 2p3/2 binding energy from the Fermi level, in eV", "methods_and_checks": ["Plane-wave PAW DFT in VASP 6.6.1, as the difference of total energies with and without a core hole, corrected on a surface for the hole's periodic images. Each functional takes the same structure, which r²SCAN+rVV10 in our DFT code relaxed, mostly from a learned potential's proposal. Each element's binding energies are tied to one measured line, so the functionals' agreement on their size shows little, and it's their changes between members that test them. The runs have a frozen core, and on our test molecules r²SCAN's 2p shifts of Al, Si, P and S were on average 6 to 7% larger than all-electron PySCF's, by up to 0.6 eV, and some metals' were off by as large a share or more. A small shift whose initial- and final-state parts nearly cancel can be off by a larger one. A member with unlike atoms of an element gives the sort that its note names. Unless the quantity names an element, that atom can be of another element from one member to the next, as the one that binds comes first. Outside metals each face has its own zero, its vacuum level, so a change of binding energy between faces includes that of their potentials, and spectra wouldn't show it as it stands. Members can differ in their site and coverage, and their own records have the known errors."], "members": [{"member": "GaCl3", "note": "2p3/2 of Ga in GaCl3, bonded to 3 Cl, and to 3 Ru of the surface; its sort is unchecked against measurements", "r²SCAN": 1117.42, "RPBE": 1117.28, "PBEsol": 1117.23}, {"member": "GaMe3", "note": "2p3/2 of Ga in GaMe3, bonded to 3 C, and to 3 Ru of the surface; its sort is unchecked against measurements", "r²SCAN": 1116.2, "RPBE": 1116.15, "PBEsol": 1116.12}, {"member": "GaEt3", "note": "2p3/2 of Ga in GaEt3, bonded to 3 C, and to 3 Ru of the surface; its sort is unchecked against measurements", "r²SCAN": 1115.99, "RPBE": 1115.97, "PBEsol": 1115.91}], "agreement": {"margin": 0.1, "all methods": {"on_each_member's_sign": {"agree": 3, "disagree": 0}, "on_each_pair's_order": {"agree": 3, "disagree": 0}}, "RPBE against r²SCAN": {"on_each_member's_sign": {"agree": 3, "disagree": 0}, "on_each_pair's_order": {"agree": 3, "disagree": 0}, "mean_difference": -0.07, "mean_absolute_difference_as_percent_of_the_mean_size": 0.0, "mean_absolute_difference_in_changes_between_members_as_percent_of_their_mean_size": 8.4}, "PBEsol against r²SCAN": {"on_each_member's_sign": {"agree": 3, "disagree": 0}, "on_each_pair's_order": {"agree": 3, "disagree": 0}, "mean_difference": -0.117, "mean_absolute_difference_as_percent_of_the_mean_size": 0.0, "mean_absolute_difference_in_changes_between_members_as_percent_of_their_mean_size": 7.7}}}, {"quantity": "shift from the substrate's own line, of a surface atom that the species has changed, in eV", "methods_and_checks": ["Plane-wave PAW DFT in VASP 6.6.1, as the difference of total energies with and without a core hole, corrected on a surface for the hole's periodic images. Each functional takes the same structure, which r²SCAN+rVV10 in our DFT code relaxed, mostly from a learned potential's proposal. Each element's binding energies are tied to one measured line, so the functionals' agreement on their size shows little, and it's their changes between members that test them. The runs have a frozen core, and on our test molecules r²SCAN's 2p shifts of Al, Si, P and S were on average 6 to 7% larger than all-electron PySCF's, by up to 0.6 eV, and some metals' were off by as large a share or more. A small shift whose initial- and final-state parts nearly cancel can be off by a larger one. A member with unlike atoms of an element gives the sort that its note names. Unless the quantity names an element, that atom can be of another element from one member to the next, as the one that binds comes first. Outside metals each face has its own zero, its vacuum level, so a change of binding energy between faces includes that of their potentials, and spectra wouldn't show it as it stands. Members can differ in their site and coverage, and their own records have the known errors."], "members": [{"member": "GaCl3", "note": "3d5/2 of surface Ru bonded to 9 Ru, and to Ga and Cl of the species; its sort is unchecked against measurements", "r²SCAN": -0.33, "RPBE": -0.32, "PBEsol": -0.3}, {"member": "GaMe3", "note": "3d5/2 of surface Ru bonded to 9 Ru, and to C and Ga of the species; its sort is unchecked against measurements", "r²SCAN": -0.29, "RPBE": -0.28, "PBEsol": -0.25}, {"member": "GaEt3", "note": "3d5/2 of surface Ru bonded to 9 Ru, and to C and Ga of the species; its sort is unchecked against measurements", "r²SCAN": -0.28, "RPBE": -0.27, "PBEsol": -0.24}], "agreement": {"margin": 0.1, "all methods": {"on_each_member's_sign": {"agree": 3, "disagree": 0}, "on_each_pair's_order": {"agree": 0, "disagree": 0, "too_close_to_tell": 3}}, "RPBE against r²SCAN": {"on_each_member's_sign": {"agree": 3, "disagree": 0}, "on_each_pair's_order": {"agree": 0, "disagree": 0, "too_close_to_tell": 3}, "mean_difference": 0.01, "mean_absolute_difference_as_percent_of_the_mean_size": 3.3, "mean_absolute_difference_in_changes_between_members_as_percent_of_their_mean_size": null}, "PBEsol against r²SCAN": {"on_each_member's_sign": {"agree": 3, "disagree": 0}, "on_each_pair's_order": {"agree": 0, "disagree": 0, "too_close_to_tell": 3}, "mean_difference": 0.0367, "mean_absolute_difference_as_percent_of_the_mean_size": 12.2, "mean_absolute_difference_in_changes_between_members_as_percent_of_their_mean_size": null}}}, {"quantity": "shift of the named atom's line from the free molecule's, in eV", "methods_and_checks": ["Plane-wave PAW DFT in VASP 6.6.1, as the difference of total energies with and without a core hole, corrected on a surface for the hole's periodic images. Each functional takes the same structure, which r²SCAN+rVV10 in our DFT code relaxed, mostly from a learned potential's proposal. Each element's binding energies are tied to one measured line, so the functionals' agreement on their size shows little, and it's their changes between members that test them. The runs have a frozen core, and on our test molecules r²SCAN's 2p shifts of Al, Si, P and S were on average 6 to 7% larger than all-electron PySCF's, by up to 0.6 eV, and some metals' were off by as large a share or more. A small shift whose initial- and final-state parts nearly cancel can be off by a larger one. A member with unlike atoms of an element gives the sort that its note names. Unless the quantity names an element, that atom can be of another element from one member to the next, as the one that binds comes first. Outside metals each face has its own zero, its vacuum level, so a change of binding energy between faces includes that of their potentials, and spectra wouldn't show it as it stands. Members can differ in their site and coverage, and their own records have the known errors."], "members": [{"member": "GaMe3", "note": "2p3/2 of Ga in GaMe3, bonded to 3 C, and to 3 Ru of the surface; counted from free GaMe3's Ga bonded to 3 C; its sort is unchecked against measurements", "r²SCAN": -1.91, "RPBE": -1.99, "PBEsol": -1.78}, {"member": "GaEt3", "note": "2p3/2 of Ga in GaEt3, bonded to 3 C, and to 3 Ru of the surface; counted from free GaEt3's Ga bonded to 3 C; its sort is unchecked against measurements", "r²SCAN": -1.72, "RPBE": -1.78, "PBEsol": -1.57}], "agreement": {"margin": 0.1, "all methods": {"on_each_member's_sign": {"agree": 2, "disagree": 0}, "on_each_pair's_order": {"agree": 1, "disagree": 0}}, "RPBE against r²SCAN": {"on_each_member's_sign": {"agree": 2, "disagree": 0}, "on_each_pair's_order": {"agree": 1, "disagree": 0}, "mean_difference": -0.07, "mean_absolute_difference_as_percent_of_the_mean_size": 3.9, "mean_absolute_difference_in_changes_between_members_as_percent_of_their_mean_size": 10.5}, "PBEsol against r²SCAN": {"on_each_member's_sign": {"agree": 2, "disagree": 0}, "on_each_pair's_order": {"agree": 1, "disagree": 0}, "mean_difference": 0.14, "mean_absolute_difference_as_percent_of_the_mean_size": 7.7, "mean_absolute_difference_in_changes_between_members_as_percent_of_their_mean_size": 10.5}}}, {"quantity": "C 1s binding energy from the Fermi level, in eV", "methods_and_checks": ["Plane-wave PAW DFT in VASP 6.6.1, as the difference of total energies with and without a core hole, corrected on a surface for the hole's periodic images. Each functional takes the same structure, which r²SCAN+rVV10 in our DFT code relaxed, mostly from a learned potential's proposal. Each element's binding energies are tied to one measured line, so the functionals' agreement on their size shows little, and it's their changes between members that test them. The runs have a frozen core, and on our test molecules r²SCAN's 2p shifts of Al, Si, P and S were on average 6 to 7% larger than all-electron PySCF's, by up to 0.6 eV, and some metals' were off by as large a share or more. A small shift whose initial- and final-state parts nearly cancel can be off by a larger one. A member with unlike atoms of an element gives the sort that its note names. Unless the quantity names an element, that atom can be of another element from one member to the next, as the one that binds comes first. Outside metals each face has its own zero, its vacuum level, so a change of binding energy between faces includes that of their potentials, and spectra wouldn't show it as it stands. Members can differ in their site and coverage, and their own records have the known errors."], "members": [{"member": "GaMe3", "note": "1s of C in GaMe3, bonded to 3 H and Ga, and to Ru of the surface; its sort is unchecked against measurements", "r²SCAN": 283.41, "RPBE": 283.45, "PBEsol": 283.47}, {"member": "GaEt3", "note": "1s of C in GaEt3, bonded to 2 H, C and Ga, and to Ru of the surface; its sort is unchecked against measurements", "r²SCAN": 283.51, "RPBE": 283.55, "PBEsol": 283.61}], "agreement": {"margin": 0.1, "all methods": {"on_each_member's_sign": {"agree": 2, "disagree": 0}, "on_each_pair's_order": {"agree": 0, "disagree": 0, "too_close_to_tell": 1}}, "RPBE against r²SCAN": {"on_each_member's_sign": {"agree": 2, "disagree": 0}, "on_each_pair's_order": {"agree": 0, "disagree": 0, "too_close_to_tell": 1}, "mean_difference": 0.04, "mean_absolute_difference_as_percent_of_the_mean_size": 0.0, "mean_absolute_difference_in_changes_between_members_as_percent_of_their_mean_size": null}, "PBEsol against r²SCAN": {"on_each_member's_sign": {"agree": 2, "disagree": 0}, "on_each_pair's_order": {"agree": 0, "disagree": 0, "too_close_to_tell": 1}, "mean_difference": 0.08, "mean_absolute_difference_as_percent_of_the_mean_size": 0.0, "mean_absolute_difference_in_changes_between_members_as_percent_of_their_mean_size": null}}}]}